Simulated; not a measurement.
{"formula": "HgCrNpO6", "space_group": "C2/c", "property": "Mössbauer parameters", "of": {"nucleus": "237Np"}, "method": {"name": "r²SCAN", "program": "dft", "known_error": "In our tests its isomer shifts missed 6 measured ones by 6 mm/s on average, of a range of 92."}, "notes": ["The parameters are for atoms at rest. They are calculated with harder PAW data than usual. Velocities are for the γ ray of 59.54 keV. They are calculated without the U, on the structure and in the magnetic order that r²SCAN+U gave. The coupling is eQVzz, for the ground level's tabulated quadrupole moment Q of +3886 mb (Stone, IAEA, INDC(NDS)-0833, 2021).", "The isomer shift is against NpAl₂, from the density at the nucleus by a straight line that is fitted to the measured shifts of 6 sites. So few sites, of which only one is in a metal, make the known error itself unsure. The one of Np(VI) was missed by 16 mm/s when it was left out of the fit. We haven't compared this nucleus's calculated couplings with measured ones.", "Spin–orbit coupling is left out, which can move the gradients at and beside Hg and Np. In our tests it moved some heavy elements' by next to nothing, and Bi's in Bi₂Se₃ by over half.", "The gradients are those of the magnetic state, whose order, uneven filling of the orbitals or slight distortion can give a site a gradient or an asymmetry that the structure's symmetry forbids.", "The remaining notes are on the crystal's structure and ground state.", "The ground state's moments on neptunium are the spins alone, without the orbital moments that spin–orbit coupling brings. The real moments on neptunium, and their order, may be quite different, or they may vanish.", "In our tests on oxides, the gap in r²SCAN with a U missed measured ones by 0.5 eV on average, and was about as often too wide as too narrow.", "r²SCAN+U can choose the wrong magnetic order, or give one to a crystal that really has none.", "With a U, an order of the d orbitals can distort a crystal far more than it really does."], "caution": "The crystal's structure or ground state is in some doubt; see the notes after the results.", "values": {"sites": {"Np": {"isomer_shift_mm_per_s": -56, "quadrupole_coupling_mm_per_s": null}}}, "structure": {"cell": {"a": 5.568, "b": 8.901, "c": 10.01, "beta": 91.26}, "sites": [["Hg", "4a", 0, 0, 0], ["Cr", "4e", 0, 0.2826, 0.25], ["Np", "4e", 0, 0.6258, 0.25], ["O", "8f", 0.12, 0.4522, 0.1468], ["O", "8f", 0.1453, 0.1486, 0.1378], ["O", "8f", 0.1887, 0.2236, 0.6509]], "relaxed_in": "r²SCAN+U (U = 1 eV on Cr and 1 eV on Np)", "starting_structure": "a calculated one from the Alexandria database"}, "ground_state": {"method": "r²SCAN+U", "program": "dft", "energy_above_hull_meV_per_atom": 85, "magnetic_order": "ferromagnetic", "kind_of_order_is_decided_in_this_method": false}, "notes_on_the_results": {"notes": ["At Np the calculation gives a quadrupole coupling eQVzz of −70.59 mm/s, from Vzz = −36.1 along a and η = 0.85, with Vzz in 10²¹ V/m².", "No quadrupole coupling is given as a value, since the f shell may be partly filled, and this calculation can't be relied on for which of its orbitals are filled.", "No hyperfine field is given, since at Np it usually comes mostly from the 5f electrons' orbital moment, which needs spin–orbit coupling.", "The remaining notes are on the crystal's structure and ground state.", "The crystal's relaxation moved far from the starting structure.", "The crystal's relaxation began in space group P-31c with 18 atoms in the primitive cell, and didn't keep that symmetry.", "The magnetic order is undecided, since no other order was obtained on this structure.", "The electrons with a U may settle in several states, and this is the lowest that a search found in this cell."]}, "run_times": {"this_property": ["r²SCAN single point (18 atoms, 42 k-points, spin-polarised): 66 s on 4 vCPUs (Intel Xeon).", "r²SCAN single point (18 atoms, 180 k-points, spin-polarised): 48 s on 16 vCPUs (Intel Xeon).", "r²SCAN single point with electric field gradients (18 atoms, 180 k-points, spin-polarised, 800 eV cutoff): 96 s on 16 vCPUs (Intel Xeon).", "Together these used 43 vCPU-minutes."]}}